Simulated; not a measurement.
{"formula": "UO", "space_group": "R-3m", "property": "relaxed structure and ground state", "method": {"name": "r²SCAN0", "program": "dft", "in_general": "The crystal is relaxed with density functional theory in a plane-wave PAW code, using r²SCAN0, a hybrid of r²SCAN with a quarter of exact exchange, with spin. DFT starts from a learned potential's guess (PET-MAD or PET-OMat) where that lies near the starting structure, and from the starting structure too where the guess goes far. A few collinear magnetic orders are tried wherever a moment survives, and the relaxation keeps the starting symmetry unless such an order lowers it. All this is at 0 K, for perfectly ordered crystals, without zero-point energy, spin–orbit coupling, a Hubbard U or long-range dispersion forces. Here r²SCAN relaxes each crystal first and searches its magnetic orders. r²SCAN0 then relaxes it again on a coarser k-mesh, and its energy is corrected to the usual mesh by the change that r²SCAN shows between the two. In HSE06, where we tested it, that leaves an error of about 2 meV per atom in an insulator, and up to 20 in a metal. Where both functionals give a crystal no moments and a gap of over 0.15 eV, and r²SCAN shows that the coarser mesh displaces its structure, that is corrected in the same way.", "caveats": ["Elemental U has several states of the f electrons in r²SCAN0, and we haven't checked that the lowest is found. So a formation energy is less sure than usual.", "The moments on uranium are the spins alone, without the orbital moment, which opposes the spin and is usually as large or larger. The real moments on uranium, and their order, may be quite different, and in many such metals they vanish.", "Rock-salt UO is known only with some C or N in place of O. This is the ideal pure compound."]}, "notes": ["The moments on uranium are the spins alone, without the orbital moment, which opposes the spin and is usually as large or larger. The real moments on uranium, and their order, may be quite different, and in many such metals they vanish.", "Uranium has no stable isotope, so this crystal is radioactive.", "r²SCAN0 began from r²SCAN's result, and ran on a coarser k-mesh. Its energy is corrected to the usual mesh by the change that r²SCAN shows between the two, which in a metal leaves it uncertain by 5 to 20 meV per atom.", "Elemental U has several states of the f electrons in r²SCAN0, and we haven't checked that the lowest is found. So a formation energy is less sure than usual."], "caution": "Some of these results are doubtful; see the notes after them.", "structure": {"cell": {"a": 3.302, "c": 9.336}, "sites": [["U", "3a", 0, 0, 0], ["O", "3b", 0, 0, 0.5]], "relaxed_in": "r²SCAN0", "starting_structure": "a calculated one from the Materials Project", "before_relaxation": {"space_group": "Fm-3m", "cell": {"a": 4.863}, "sites": [["U", "4a", 0, 0, 0], ["O", "4b", 0.5, 0.5, 0.5]]}}, "values": {"volume_Å3_per_atom": 14.69, "density_g_per_cm3": 14.36, "formation_energy_eV_per_atom": -2.922, "band_gap_eV": 0.0, "magnetic_order": "ferromagnetic", "net_spin_moment_μB_per_formula_unit": 2.31, "largest_atomic_spin_moment_μB": 1.94}, "notes_on_the_results": {"notes": ["Relaxed UO: space group R-3m, 2 atoms in the primitive cell, 14.69 Å³ per atom, 14.36 g/cm³", "The crystal began in space group Fm-3m with 2 atoms in the primitive cell, and lost some of that symmetry.", "Neighbours: U has 6 O at 2.46 Å and 6 U at 3.30 Å [UO₆ octahedron, angles 84 to 96°]. O has 6 U at 2.46 Å.", "Formation energy: −2.922 eV per atom, from α-U (space group Cmcm) and O₂ molecules.", "Magnetism: ferromagnetic, with a net moment of 2.31 μB per formula unit (μ₀M = 0.916 T). The pairs that O bridges at over 140° are U–O–U at 4.92 Å (180°). The moments within atomic spheres, whose radii are about 0.4 of each atom's shortest bond and so grow with it, are U 1.94, O −0.06 μB. This order is the lowest that a search in r²SCAN found from 21 collinear starts.", "r²SCAN had relaxed the crystal to 14.48 Å³ per atom.", "Band gap (r²SCAN0): none, so it is a metal. The run keeps the crystal's symmetry, so it would miss a gap that needs orbitals or charges to order."]}, "run_times": {"this_calculation": ["The learned potential PET-OMat, first guess at the structure, which DFT may not use (2 atoms): 12 s on 4 vCPUs (AMD EPYC).", "r²SCAN single point, 30 runs: from 2 s (2 atoms, 9×9×9 k-mesh, light settings) to 32 s (2 atoms, 20×20×20 k-mesh, spin-polarised) on 4 vCPUs, summing to 5.6 min.", "r²SCAN single point, 2 runs (spin-polarised): 32 s (4 atoms, 4,000 k-points) and 36 s (8 atoms, 2,000 k-points) on 16 vCPUs (Intel Xeon).", "r²SCAN relaxation, 5 runs (spin-polarised): from 18 s (2 atoms, 15×15×15 k-mesh, 5 steps) to 2.1 min (2 atoms, 15×15×15 k-mesh, 11 steps) on 4 vCPUs, summing to 4.7 min.", "r²SCAN relaxation, 9 runs (spin-polarised): from 38 s (2 atoms, 20×20×20 k-mesh, 6 steps) to 5.9 min (4 atoms, 3,600 k-points, 9 steps) on 16 vCPUs, summing to 14 min.", "r²SCAN+U single point, 14 runs: from 3 s (2 atoms, 7×7×7 k-mesh, spin-polarised) to 36 s (8 atoms, 256 k-points, spin-polarised, light settings) on 4 vCPUs (Intel Xeon), summing to 2.3 min.", "r²SCAN+U single point (4 atoms, 4,000 k-points, spin-polarised): 33 s on 16 vCPUs (Intel Xeon).", "r²SCAN+U search for the lowest filling of the orbitals, 2 runs (spin-polarised, light settings): 4 s (4 atoms, 49 k-points) and 5 s (2 atoms, 5×5×5 k-mesh) on 4 vCPUs (Intel Xeon).", "r²SCAN0 single point, 2 runs (2 atoms, 12×12×12 k-mesh, spin-polarised): 3.9 to 19 min each on 16 vCPUs (Intel Xeon).", "PBEsol+U single point, 4 runs (2 atoms, 108 k-points, spin-polarised): 2 to 11 s each on 4 vCPUs (Intel Xeon), summing to 27 s.", "PBEsol+U search for the lowest filling of the orbitals (2 atoms, 108 k-points, spin-polarised, light settings): 8 s on 4 vCPUs (Intel Xeon).", "r²SCAN0 relaxation (2 atoms, 12×12×12 k-mesh, spin-polarised, 5 steps): 20 min on 16 vCPUs (Intel Xeon).", "Together these used 17 vCPU-hours."]}}